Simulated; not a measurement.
{"material": "Na(110) on ReB₂(10−10) (rhenium diboride structure)", "family": "metal films on borides", "design": {"metal": "Na(110)", "substrate": "ReB2(10-10)"}, "interface": "Na(110) on ReB₂(10−10) (rhenium diboride structure)", "metal_structure": "bcc", "model": "A clean film on a clean face, at 0 K. It is strained to a common cell with at least six of its atoms to a layer, and never to a smaller one or a multiple of that, even where the two lattices match, so it usually meets the face at many different sites. The work of adhesion is the work to part them, or twice the metal's surface energy if that is less. The contact angle follows from it by the Young–Dupré equation.", "method": "r²SCAN+rVV10 with PAW at 450 eV, in the DFT code. The learned potential PET-MAD searched for the face's reconstruction and the film's placing, and DFT relaxed the lowest that it found, with the ceramic's lower half held and the film's outer layers rigid. There is no dipole correction. Each material's crystal and surface energy, and an insulator's band edges, were calculated once beforehand, and aren't among this design's timed runs.", "check_against_measurements": {"summary": "The work of adhesion was compared with published wetting, mostly read at second hand (Samsonov 1973, Passerone 2006 and 2007, and others). Nearly all is of liquid drops, whose works were divided by 0.78, the median ratio of the liquids' measured tensions to the calculated surface energies. On 18 pairs, changes were 1.21 J/m² off, against 1.36 for predicting none. All 18 were calculated to wet fully, though 13 were measured at over 90°, perhaps on oxidised faces. Each value is then twice the metal's surface energy, whatever the substrate. With one disputed pair, Cu on TiB₂, the method is no better than predicting no change. The height is unchecked. Those pairs are all on TiB₂, ZrB₂ and HfB₂, so the other borides are unchecked, as are films of Sb, Bi and compounds.", "properties": {"work of adhesion": {"bar": "missed, with an error in a change of 1.21 J/m² where at most 0.45 was allowed, and 55% of signs right where 80% were needed", "least_change_taken_as_resolved": "1.3 J/m²"}}}, "work_of_adhesion_J_per_m2": 0.53, "work_to_part_J_per_m2": 1.78, "work_to_part_before_sides_relax_J_per_m2": 1.85, "work_to_part_by_PET_MAD_J_per_m2": 1.59, "given_back_as_sides_relax_J_per_m2": {"film": 0.04, "ceramic": 0.03}, "contact_angle_degrees": 0, "metal_surface_energy_J_per_m2": 0.26, "ceramic_surface_energy_mean_of_both_faces_J_per_m2": 3.74, "first_layer_above_highest_ceramic_atom_angstrom": 2.33, "first_layer_to_nearest_ceramic_atom": {"Na–Re": {"least_angstrom": 2.99, "mean_angstrom": 3.12, "film_atoms": 7, "film_atoms_near_the_least": 6, "near_means_within_angstrom": 0.35}, "Na–B": {"least_angstrom": 2.65, "mean_angstrom": 2.93, "film_atoms": 7, "film_atoms_near_the_least": 5, "near_means_within_angstrom": 0.35}}, "in_the_top_angstrom_of_a_cell_of_the_bare_face": "2 Re and 4 B", "area_angstrom2": 86.4, "film_principal_strains": [0.0123, -0.0266], "angle_as_laid_between_film_shortest_in_plane_bond_and_face_shortest_repeat_degrees": 36.3, "k_mesh": [5, 2, 1], "crystals": ["ReB₂ is indexed in P63/mmc, with a = 2.897 Å, c = 7.457 Å, as DFT relaxed it. It started from the Crystallography Open Database's entry 2310090, which PET-MAD relaxed first."], "structure_relaxed_by_PET_MAD": {"cell_angstrom": [[-5.794, 0.0, 0.0], [-2.897, -14.914, 0.0], [0.0, 0.0, 30.684]], "elements": ["Re", "Re", "Re", "Re", "B", "B", "B", "B", "B", "B", "B", "B", "Re", "Re", "Re", "Re", "B", "B", "B", "B", "B", "B", "B", "B", "Re", "Re", "Re", "Re", "B", "B", "B", "B", "B", "B", "B", "B", "Re", "Re", "Re", "Re", "B", "B", "B", "B", "B", "B", "B", "B", "Re", "Re", "Re", "Re", "B", "B", "B", "B", "B", "B", "B", "B", "Re", "Re", "Re", "Re", "B", "B", "B", "B", "B", "B", "B", "B", "Re", "Re", "Re", "Re", "B", "B", "B", "B", "B", "B", "B", "B", "Re", "Re", "Re", "Re", "B", "B", "B", "B", "B", "B", "B", "B", "Na", "Na", "Na", "Na", "Na", "Na", "Na", "Na", "Na", "Na", "Na", "Na", "Na", "Na", "Na", "Na", "Na", "Na", "Na", "Na", "Na", "Na", "Na", "Na", "Na", "Na", "Na", "Na"], "positions_angstrom": [[-5.793, -5.593, 5.502], [-2.896, -5.593, 5.502], [-5.793, -13.05, 5.502], [-2.896, -13.05, 5.502], [-5.793, -3.385, 5.5], [-2.896, -3.385, 5.5], [-5.793, -10.842, 5.5], [-2.896, -10.842, 5.5], [-5.793, -0.344, 5.502], [-2.896, -0.344, 5.502], [-5.793, -7.801, 5.502], [-2.896, -7.801, 5.502], [-4.345, -1.865, 6.213], [-1.448, -1.865, 6.213], [-4.345, -9.322, 6.213], [-7.242, -9.322, 6.213], [-4.345, -4.083, 6.113], [-1.447, -4.083, 6.113], [-4.345, -11.54, 6.113], [-7.242, -11.54, 6.113], [-4.345, -7.103, 6.113], [-1.447, -7.103, 6.113], [-4.345, -14.56, 6.113], [-7.242, -14.56, 6.113], [-4.346, -5.593, 7.865], [-1.448, -5.593, 7.865], [-4.346, -13.05, 7.865], [-7.243, -13.05, 7.865], [-4.346, -3.378, 7.872], [-1.448, -3.378, 7.872], [-4.346, -10.835, 7.872], [-7.243, -10.835, 7.872], [-4.346, -0.35, 7.872], [-1.448, -0.35, 7.872], [-4.346, -7.807, 7.872], [-7.243, -7.807, 7.872], [-5.794, -1.864, 8.704], [-2.897, -1.864, 8.704], [-5.794, -9.321, 8.704], [-2.897, -9.321, 8.704], [-5.794, -4.087, 8.704], [-2.897, -4.087, 8.704], [-5.794, -11.544, 8.704], [-2.897, -11.544, 8.704], [-5.794, -7.098, 8.704], [-2.897, -7.098, 8.704], [-5.794, -14.555, 8.704], [-2.897, -14.555, 8.704], [-5.793, -5.595, 10.403], [-2.896, -5.594, 10.403], [-5.794, -13.051, 10.406], [-2.895, -13.051, 10.406], [-5.796, -3.368, 10.388], [-2.896, -3.368, 10.388], [-5.793, -10.826, 10.392], [-2.898, -10.826, 10.391], [-5.795, -0.36, 10.39], [-2.895, -0.36, 10.391], [-5.793, -7.819, 10.388], [-2.897, -7.819, 10.388], [-4.346, -1.868, 11.225], [-1.448, -1.865, 11.231], [-4.345, -9.326, 11.229], [-7.243, -9.323, 11.225], [-4.346, -4.074, 11.209], [-1.449, -4.073, 11.216], [-4.346, -11.536, 11.227], [-7.243, -11.53, 11.215], [-4.346, -7.115, 11.214], [-1.449, -7.113, 11.212], [-4.346, -14.565, 11.229], [-7.243, -14.57, 11.213], [-4.344, -5.599, 12.861], [-1.446, -5.591, 12.866], [-4.343, -13.053, 12.903], [-7.241, -13.052, 12.864], [-4.345, -3.375, 12.931], [-1.447, -3.38, 12.947], [-4.344, -10.831, 12.954], [-7.242, -10.824, 12.941], [-4.346, -0.365, 12.933], [-1.447, -0.357, 12.957], [-4.344, -7.814, 12.948], [-7.242, -7.816, 12.937], [-5.795, -1.874, 13.647], [-2.893, -1.874, 13.644], [-5.791, -9.318, 13.649], [-2.898, -9.318, 13.649], [-5.779, -4.064, 13.606], [-2.91, -4.063, 13.604], [-5.801, -11.513, 13.62], [-2.889, -11.513, 13.621], [-5.803, -7.134, 13.601], [-2.887, -7.133, 13.602], [-5.808, -14.595, 13.62], [-2.881, -14.595, 13.623], [-10.133, -2.111, 16.303], [-7.238, -4.057, 15.834], [-10.145, -6.732, 15.832], [-7.246, -8.599, 16.228], [-10.141, -10.843, 15.963], [-7.251, -12.846, 15.869], [-7.242, -0.085, 15.897], [-4.419, 0.028, 19.266], [-7.305, -2.16, 19.241], [-10.206, -4.361, 19.224], [-7.308, -6.385, 19.22], [-10.207, -8.568, 19.236], [-7.318, -10.757, 19.245], [-10.215, -12.845, 19.21], [-10.25, -2.16, 22.208], [-7.353, -4.291, 22.208], [-10.25, -6.421, 22.208], [-7.353, -8.552, 22.208], [-10.25, -10.682, 22.208], [-7.353, -12.813, 22.208], [-7.353, -0.03, 22.208], [-4.456, -0.03, 25.184], [-7.353, -2.16, 25.184], [-10.25, -4.291, 25.184], [-7.353, -6.421, 25.184], [-10.25, -8.552, 25.184], [-7.353, -10.682, 25.184], [-10.25, -12.813, 25.184]]}, "structure_relaxed_by_DFT": {"cell_angstrom": [[-5.794, 0.0, 0.0], [-2.897, -14.914, 0.0], [0.0, 0.0, 30.684]], "elements": ["Re", "Re", "Re", "Re", "B", "B", "B", "B", "B", "B", "B", "B", "Re", "Re", "Re", "Re", "B", "B", "B", "B", "B", "B", "B", "B", "Re", "Re", "Re", "Re", "B", "B", "B", "B", "B", "B", "B", "B", "Re", "Re", "Re", "Re", "B", "B", "B", "B", "B", "B", "B", "B", "Re", "Re", "Re", "Re", "B", "B", "B", "B", "B", "B", "B", "B", "Re", "Re", "Re", "Re", "B", "B", "B", "B", "B", "B", "B", "B", "Re", "Re", "Re", "Re", "B", "B", "B", "B", "B", "B", "B", "B", "Re", "Re", "Re", "Re", "B", "B", "B", "B", "B", "B", "B", "B", "Na", "Na", "Na", "Na", "Na", "Na", "Na", "Na", "Na", "Na", "Na", "Na", "Na", "Na", "Na", "Na", "Na", "Na", "Na", "Na", "Na", "Na", "Na", "Na", "Na", "Na", "Na", "Na"], "positions_angstrom": [[-5.793, -5.593, 5.502], [-2.896, -5.593, 5.502], [-5.793, -13.05, 5.502], [-2.896, -13.05, 5.502], [-5.793, -3.385, 5.5], [-2.896, -3.385, 5.5], [-5.793, -10.842, 5.5], [-2.896, -10.842, 5.5], [-5.793, -0.344, 5.502], [-2.896, -0.344, 5.502], [-5.793, -7.801, 5.502], [-2.896, -7.801, 5.502], [-4.345, -1.865, 6.213], [-1.448, -1.865, 6.213], [-4.345, -9.322, 6.213], [-7.242, -9.322, 6.213], [-4.345, -4.083, 6.113], [-1.447, -4.083, 6.113], [-4.345, -11.54, 6.113], [-7.242, -11.54, 6.113], [-4.345, -7.103, 6.113], [-1.447, -7.103, 6.113], [-4.345, -14.56, 6.113], [-7.242, -14.56, 6.113], [-4.346, -5.593, 7.865], [-1.448, -5.593, 7.865], [-4.346, -13.05, 7.865], [-7.243, -13.05, 7.865], [-4.346, -3.378, 7.872], [-1.448, -3.378, 7.872], [-4.346, -10.835, 7.872], [-7.243, -10.835, 7.872], [-4.346, -0.35, 7.872], [-1.448, -0.35, 7.872], [-4.346, -7.807, 7.872], [-7.243, -7.807, 7.872], [-5.794, -1.864, 8.704], [-2.897, -1.864, 8.704], [-5.794, -9.321, 8.704], [-2.897, -9.321, 8.704], [-5.794, -4.087, 8.704], [-2.897, -4.087, 8.704], [-5.794, -11.544, 8.704], [-2.897, -11.544, 8.704], [-5.794, -7.098, 8.704], [-2.897, -7.098, 8.704], [-5.794, -14.555, 8.704], [-2.897, -14.555, 8.704], [-5.795, -5.592, 10.414], [-2.896, -5.592, 10.414], [-5.792, -13.049, 10.414], [-2.9, -13.049, 10.414], [-5.796, -3.37, 10.385], [-2.896, -3.37, 10.384], [-5.793, -10.827, 10.384], [-2.899, -10.827, 10.385], [-5.795, -0.358, 10.385], [-2.894, -0.358, 10.385], [-5.793, -7.815, 10.384], [-2.897, -7.815, 10.384], [-4.346, -1.864, 11.218], [-1.448, -1.863, 11.222], [-4.346, -9.321, 11.221], [-7.243, -9.32, 11.218], [-4.345, -4.078, 11.221], [-1.448, -4.079, 11.227], [-4.345, -11.537, 11.231], [-7.242, -11.534, 11.22], [-4.345, -7.106, 11.226], [-1.448, -7.105, 11.224], [-4.346, -14.561, 11.233], [-7.243, -14.564, 11.22], [-4.345, -5.589, 12.888], [-1.448, -5.592, 12.894], [-4.345, -13.048, 12.906], [-7.242, -13.049, 12.877], [-4.345, -3.366, 12.938], [-1.448, -3.371, 12.945], [-4.345, -10.828, 12.948], [-7.242, -10.824, 12.938], [-4.346, -0.36, 12.937], [-1.449, -0.353, 12.95], [-4.346, -7.814, 12.941], [-7.243, -7.816, 12.936], [-5.799, -1.864, 13.614], [-2.893, -1.864, 13.614], [-5.792, -9.318, 13.614], [-2.9, -9.318, 13.614], [-5.779, -4.053, 13.624], [-2.91, -4.053, 13.624], [-5.801, -11.509, 13.634], [-2.888, -11.509, 13.634], [-5.805, -7.132, 13.624], [-2.887, -7.132, 13.623], [-5.809, -14.586, 13.635], [-2.884, -14.586, 13.635], [-10.143, -2.235, 16.23], [-7.243, -3.982, 15.837], [-10.14, -6.838, 15.838], [-7.246, -8.484, 16.133], [-10.142, -10.787, 15.934], [-7.248, -12.827, 15.862], [-7.245, -0.182, 15.89], [-4.414, 0.031, 19.164], [-7.31, -2.175, 19.157], [-10.212, -4.394, 19.174], [-7.314, -6.374, 19.164], [-10.206, -8.565, 19.139], [-7.308, -10.76, 19.131], [-10.208, -12.854, 19.119], [-10.248, -2.163, 22.184], [-7.351, -4.294, 22.184], [-10.248, -6.424, 22.184], [-7.351, -8.555, 22.184], [-10.248, -10.685, 22.184], [-7.351, -12.816, 22.184], [-7.351, -0.033, 22.184], [-4.454, -0.033, 25.161], [-7.351, -2.163, 25.161], [-10.248, -4.294, 25.161], [-7.351, -6.424, 25.161], [-10.248, -8.555, 25.161], [-7.351, -10.685, 25.161], [-10.248, -12.816, 25.161]]}, "work_of_adhesion_is_capped": "The calculated work to part is larger than the metal's own work of cohesion, so the work of adhesion is the latter. The work to part is the interface's, and a margin of under about 0.1 J/m² doesn't settle which would break first.", "run_times": ["search of a film's placings with PET-MAD (124 atoms): 78 s on 16 vCPUs (AMD EPYC).", "r²SCAN+rVV10 relaxation of a slab, 5 runs (28 to 124 atoms): 27 to 246 s each on 16 vCPUs (AMD EPYC, Intel Xeon)."]}